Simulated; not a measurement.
{"formula": "Fe2CrCl8", "space_group": "Cm", "property": "relaxed structure and formation energy", "method": {"name": "r²SCAN+U+rVV10 (U = 2.5 eV on Fe and 1 eV on Cr)", "program": "dft", "known_error": "On oxides and halides with a U in our tests, it missed measured formation enthalpies by 0.03 eV per atom and volumes by 2% on average. Its competing phases and elements may have used any of our builds. Put on one zero, their energies agreed within 0.13 meV per atom in nine of ten, but about one magnetic run in fifty ended in another state."}, "notes": ["A learned potential took the relaxation's first steps, and DFT finished it. No distortion of lower symmetry was looked for, except any that an order of spins or orbitals brings, so the crystal may be unstable against one.", "The hull is built from a list of measured and predicted phases of these elements, in the same method. Most of those were relaxed by a learned potential and then loosely by DFT, which in a few left the potential's cell as it was.", "The energies of the metals with a U, and of O₂, F₂ and Cl₂, each have a shift that is fitted to measured formation enthalpies.", "A label such as Fe1 counts that element's sites, in the structure's order.", "The formation energy is relative to Fe's fitted energy, Cr's fitted energy and Cl₂'s fitted energy.", "Our list of phases has no other structure of this formula, so none was compared.", "In our tests on five chlorides and bromides, the gap in r²SCAN with a U was up to 1.5 eV too narrow.", "r²SCAN+U+rVV10 can choose the wrong magnetic order, or give one to a crystal that really has none.", "With a U, an order of the d orbitals can distort a crystal far more than it really does."], "caution": "Some of these results are doubtful; see the notes after them.", "values": {"formation_energy_eV_per_atom": -1.12, "energy_above_hull_meV_per_atom": 114, "band_gap_eV": 0.84, "gap_is_direct": false, "least_direct_gap_eV": 0.89, "density_g_per_cm3": 2.7, "volume_Å3_per_atom": 24.99, "magnetic_order": "ferrimagnetic", "kind_of_order_is_decided_in_this_method": false, "net_moment_μB_per_formula_unit": 6.0, "dimensions_of_bonding": 1, "is_polar": true, "nearest_neighbours_Å": {"Fe–Cl": 2.14, "Cr–Cl": 2.31}, "neighbours": {"Fe1": "4 Cl (1 at 2.14, 1 at 2.24 and 2 at 2.27 Å) [FeCl₄ tetrahedron, angles 93 to 118°]", "Fe2": "4 Cl (1 at 2.20, 1 at 2.31 and 2 at 2.38 Å) [FeCl₄ tetrahedron, angles 87 to 115°]", "Cr": "6 Cl (2 at 2.31, 1 at 2.34 and 3 at 2.41 Å) [CrCl₆ octahedron]", "Cl1, Cl4, Cl5 and Cl6": "1 Fe at 2.24 to 2.38 Å and 1 Cr at 2.31 to 2.41 Å (Fe–Cl–Cr 89 to 126°)", "Cl2 and Cl3": "1 Fe at 2.14 to 2.20 Å"}, "shortest_distances_of_other_pairs_Å": {"Fe–Cr": 3.29}, "lowest_mixture_of_other_formulas": [{"formula": "CrCl3", "space_group": "R-3", "share_of_atoms": 0.364, "formation_energy_eV_per_atom": -1.428, "structure_is_from": "the Materials Project"}, {"formula": "FeCl3", "space_group": "R-3", "share_of_atoms": 0.364, "formation_energy_eV_per_atom": -1.054, "structure_is_from": "the Materials Project"}, {"formula": "FeCl2", "space_group": "C2/m", "share_of_atoms": 0.273, "formation_energy_eV_per_atom": -1.217, "structure_is_from": "the Materials Project"}], "energy_above_that_mixture_meV_per_atom": 114}, "structure": {"cell": {"a": 13.233, "b": 6.968, "c": 5.962, "beta": 90.12}, "sites": [["Fe", "2a", 0, 0, 0], ["Fe", "2a", 0.3252, 0, 0.1641], ["Cr", "2a", 0.1583, 0, 0.5754], ["Cl", "2a", 0.31, 0, 0.7773], ["Cl", "2a", 0.4849, 0, 0.2653], ["Cl", "2a", 0.8441, 0, 0.9026], ["Cl", "2a", 0.9994, 0, 0.3765], ["Cl", "4b", 0.086, 0.2363, 0.8214], ["Cl", "4b", 0.2234, 0.2355, 0.3433]], "relaxed_in": "r²SCAN+U+rVV10 (U = 2.5 eV on Fe and 1 eV on Cr)", "before_relaxation": {"source": "a calculated one from the Alexandria database", "space_group": "C2/m", "cell": {"a": 13.859, "b": 7.883, "c": 5.98, "beta": 90.78}, "sites": [["Fe", "4i", 0.1576, 0, 0.4009], ["Cr", "2a", 0, 0, 0], ["Cl", "4i", 0.144, 0, 0.7795], ["Cl", "4i", 0.3082, 0, 0.3233], ["Cl", "8j", 0.0708, 0.2122, 0.2281]]}}, "notes_on_the_results": {"notes": ["The crystal's relaxation began in space group C2/m with 11 atoms in the primitive cell, and didn't keep that symmetry.", "Through its 4 Cl, each Fe shares an edge with 1 Cr, and a corner with 1 Cr. Through its 6 Cl, Cr shares edges with 2 Fe, and corners with 2 Fe.", "The strongest bonds, judged by their lengths, form chains, and the shortest contact between those is Cl–Cl at 3.49 Å.", "The magnetic order is undecided, since the order that was lowest in rougher runs has no final run on this structure.", "The pattern of the opposed spins is in doubt, since the order that was lowest in rougher runs seems to lack a change of structure by which the ground state gained.", "Occupations of the d shells' natural orbitals, out of 1 for each spin, with U = 1 eV on Cr and 2.5 eV on Fe: Fe2, majority 1.00 × 3, 0.99 × 2 and minority 0.95, 0.12, 0.10, 0.08, 0.05; Fe1, majority 1.00 × 4, 0.99 and minority 0.26 × 2, 0.22, 0.14, 0.10; Cr, majority 0.98 × 3, 0.39 × 2 and minority 0.26, 0.25, 0.08 × 3.", "The electrons with a U may settle in several states, and this is the lowest that a search found in this cell. The orbitals with a U have less symmetry than the starting structure, and the atoms were free to follow.", "The band gap is indirect, from a point near k = (0, 0.33, 0.5) to the zone-boundary point k = (1, 0, 0). Both edges of the gap belong to the minority spin. The least direct gap within one spin lies at a point near k = (0, 0.33, 0.5). Here k is in the reciprocal axes of the conventional cell."]}, "run_times": {"relaxation_and_ground_state": ["The learned potential PET-OMat, first guess at the structure, which DFT may not use (11 atoms): 8 s on 4 vCPUs (Intel Xeon).", "r²SCAN+U+rVV10 single point, 26 runs (11 atoms): from 9 s (48 k-points, light settings) to 69 s (30 k-points, spin-polarised) on 4 vCPUs, summing to 11 min.", "r²SCAN+U+rVV10 single point, 39 runs (spin-polarised): from 5 s (11 atoms, 60 k-points, light settings) to 36 s (22 atoms, 30 k-points, light settings) on 16 vCPUs, summing to 8.6 min.", "r²SCAN+U+rVV10 search for the lowest filling of the orbitals, 3 runs (11 atoms, spin-polarised, light settings): from 33 s (15 k-points) to 5.2 min (9 k-points) on 4 vCPUs, summing to 6.8 min.", "r²SCAN+U+rVV10 relaxation, 16 runs (spin-polarised): from 12 s (11 atoms, 80 k-points, 2 steps) to 79 s (22 atoms, 40 k-points, 9 steps) on 16 vCPUs (Intel Xeon), summing to 12 min.", "r²SCAN+U+rVV10 single point (11 atoms, 48 k-points, spin-polarised, light settings): 49 s on 4 vCPUs (AMD EPYC).", "r²SCAN+U+rVV10 single point (11 atoms, 60 k-points, spin-polarised, light settings): 25 s on 16 vCPUs (Intel Xeon).", "r²SCAN+U+rVV10 relaxation (11 atoms, 80 k-points, spin-polarised, 15 steps): 6.3 min on 16 vCPUs (Intel Xeon).", "r²SCAN+U+rVV10 single point with band energies, 2 runs (11 atoms, 160 k-points, spin-polarised): 16 s (bands at 26 k-points) and 38 s (bands at 114 k-points) on 16 vCPUs (Intel Xeon).", "Together these used 8.7 vCPU-hours."]}}